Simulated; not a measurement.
{"material": "amorphous Si₅₆Mg₄₄ oxynitride with 21% N", "nominal_atomic_percent": {"Mg": 18.24, "N": 12.29, "O": 46.24, "Si": 23.22}, "how_its_cells_were_made": "The learned potential PET-MAD-S 1.6 cooled 6 melts of about 98 atoms (starting temperature 3700 to 4000 K) at 81 to 88 K/ps, with its pressure corrected to DFT's, to 45% of their starting temperature, and then to 300 K in a few ps. VASP, in r²SCAN+rVV10 without spin, then relaxed each glass's atoms and volume at 0 K. Springs kept the hot anions from pairing. So fast a quench leaves more disorder than a real glass has, and the composition may really crystallise or unmix.", "cell": "Number 2 of 6. One cell's values scatter about the glass's.", "atoms_in_the_cell": {"Mg": 18, "N": 12, "O": 46, "Si": 23}, "structure": {"method": "A learned potential's quench, last relaxed in r²SCAN+rVV10 by our DFT code.", "cubic_cell_side_angstrom": 10.585, "positions_angstrom": {"Mg": [[6.33, 7.36, 5.15], [8.05, 10.05, 2.66], [5.28, 0.7, 1.03], [5.22, 0.1, 3.85], [2.56, 4.73, 9.47], [4.0, 8.85, 9.53], [0.45, 10.52, 1.41], [10.21, 9.9, 8.96], [9.35, 6.77, 0.39], [3.62, 7.11, 6.61], [2.98, 8.43, 1.9], [9.06, 6.75, 5.97], [0.15, 5.46, 8.17], [10.5, 3.61, 5.58], [7.24, 4.38, 5.22], [5.01, 5.96, 2.3], [9.86, 2.15, 10.58], [2.59, 1.64, 5.4]], "N": [[9.92, 10.55, 3.15], [9.06, 8.13, 2.37], [2.74, 2.11, 3.41], [5.22, 1.78, 8.08], [6.35, 7.53, 2.79], [4.5, 0.63, 5.69], [6.87, 9.89, 0.97], [6.79, 2.4, 5.85], [4.49, 4.96, 9.9], [2.91, 5.58, 5.48], [5.19, 7.61, 0.25], [0.16, 5.59, 6.14]], "O": [[7.53, 1.09, 9.48], [1.19, 8.94, 2.49], [4.53, 4.23, 3.59], [7.28, 3.62, 8.78], [10.43, 8.19, 10.03], [2.64, 1.9, 8.72], [4.18, 0.18, 10.13], [4.14, 3.21, 5.97], [4.27, 7.22, 8.4], [9.27, 1.57, 5.35], [1.39, 4.26, 2.23], [0.06, 1.32, 8.88], [9.13, 5.59, 9.3], [0.95, 3.79, 8.9], [0.84, 1.85, 1.3], [8.56, 3.2, 0.91], [1.04, 0.07, 5.22], [3.84, 3.36, 1.31], [7.64, 8.01, 6.59], [5.57, 5.52, 5.54], [5.73, 2.44, 10.53], [0.94, 6.38, 3.68], [8.14, 5.13, 6.88], [2.38, 8.54, 0.01], [4.63, 9.51, 2.22], [6.68, 6.21, 8.93], [1.63, 6.4, 9.09], [3.12, 6.45, 2.22], [3.47, 10.1, 7.81], [10.2, 8.47, 4.84], [0.31, 2.46, 3.88], [6.21, 4.52, 1.42], [9.42, 0.06, 0.22], [4.69, 8.51, 5.71], [8.35, 5.73, 1.79], [5.31, 1.7, 2.71], [8.13, 9.26, 9.01], [0.17, 9.19, 7.33], [7.83, 3.78, 3.47], [7.17, 0.07, 4.31], [5.85, 9.58, 7.76], [0.83, 6.44, 0.97], [1.17, 2.46, 6.6], [1.86, 7.91, 5.76], [7.97, 0.06, 6.81], [8.0, 6.39, 4.41]], "Si": [[1.13, 2.32, 8.22], [4.65, 9.83, 6.65], [7.91, 10.31, 10.3], [1.41, 6.26, 5.27], [4.14, 2.79, 2.83], [10.41, 0.94, 4.37], [5.19, 6.48, 9.54], [7.8, 5.15, 8.46], [1.62, 5.86, 2.31], [1.38, 2.67, 2.6], [10.32, 8.84, 3.22], [0.72, 9.11, 5.88], [1.25, 7.46, 10.24], [7.44, 9.3, 7.5], [5.09, 3.87, 0.4], [4.24, 4.68, 5.18], [7.71, 1.05, 5.52], [6.5, 2.26, 9.09], [7.82, 4.13, 1.94], [5.84, 8.55, 1.47], [3.89, 0.9, 8.74], [7.98, 6.95, 2.89], [5.26, 2.04, 6.37]]}}, "density": {"method": "The volume that VASP's r²SCAN+rVV10 gave after the learned potential's quench.", "known_error": "It was 4% from the measured density (root mean square) in 45 oxide glasses and dense films.", "g_per_cm3": 2.78}, "thermal_conductivity": {"method": "Calculated by the harmonic theory of Allen and Feldman, in r²SCAN+rVV10 without spin, by our plane-wave PAW DFT code. That relaxed the cell's atoms again at its volume, to 0.003 eV/Å, and found its force constants by perturbation theory, at 500 eV and Γ. They were interpolated to 4×4×4 wavevectors, with the long-ranged forces of the Born charges. A mode's diffusivity sums its couplings to the others by the heat flux, and we gave that sum's delta function a Gaussian's standard deviation of 1.5 meV, which is four spacings of the lower half of the modes. The modes have Bose–Einstein statistics, and the structure is frozen at every temperature. Anharmonicity, the long free paths of sound waves, any electrons' heat and a film's interfaces are left out.", "known_error": "It usually reads low, and it failed its check on films. For about 55 bulk oxide glasses at room temperature, it gave a median 0.8 of the measured value, and 0.65 to 1.1 for eight in ten. About a quarter of those were measured as diffusivities, which we multiplied by our own heat capacities. For 19 oxide and nitride films the median was 0.8 too, but that range was 0.5 to 1.6, and it predicted the changes between one laboratory's films no better than assuming none. In–Zn and In–Ga–Zn oxides read 0.45 to 0.75, and no oxide of Hf or Zr could be checked. Other temperatures are nearly unchecked, and the cold values can be much lower still, as Si₃N₄'s was at 100 K.", "at_300_k_w_per_m_k": 1.14, "along_x_y_and_z_at_300_k_w_per_m_k": [1.09, 1.24, 1.1], "by_temperature_w_per_m_k": {"100 K": 0.51, "150 K": 0.758, "200 K": 0.932, "250 K": 1.05, "300 K": 1.14, "400 K": 1.26, "500 K": 1.32, "600 K": 1.37}}, "dielectric_response": {"method": "Perturbation theory in r²SCAN+rVV10 by our DFT code, on a shifted 2×2×2 mesh, with the ions' part from the harmonic modes at Γ. One soft mode can dominate that part in a cell.", "known_error": "These weren't themselves checked against measurements. In 356 oxide cells both constants were a median 2% above those of a method in VASP, whose static constant erred by about 25% against measured oxides. That one was 1.6 to 1.8 times too high for five of nine films with much La or Zr, and only 0.4 to 0.6 of the four highest measured constants, those of Nb₂O₅, SrTa₂O₆, LaLuO₃ and a bismuth borate.", "electronic_dielectric_constant": 2.81, "static_dielectric_constant": 7.62, "mean_born_charges_e": {"Mg": 2.04, "N": -2.11, "O": -1.8, "Si": 3.09}}, "run_times": ["r²SCAN+rVV10 relaxation, perturbation theory with a field and Allen–Feldman sums in our DFT code (99 atoms): 384 s on 16 vCPUs (AMD EPYC)."]}